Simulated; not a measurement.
{"formula": "HfFe2", "space_group": "P6_3/mmc", "property": "phonon-limited electrical resistivity", "method": {"name": "Harmonic phonons and their coupling to each spin's electrons by linear response in PBEsol, without spin–orbit coupling, and then the Boltzmann equation with the spins held in the ground state's order, whose result our own script scales to the converged plasma energies", "program": "dft", "known_error": "It leaves out magnons and disorder of the spins, and in our tests it gave 0.24 to 0.79 times the measured resistivities of seven magnets that are ordered at 300 K, and Fe's current a polarisation of 21%, against 77% measured in a film (arXiv:2412.20531)."}, "notes": ["Its metals are perfectly ordered here, and a real alloy of them may not be. The resistivity is the ordered model's. Scattering by disorder is left out, and can far outweigh the phonons', so the disordered alloy's may be many times higher.", "The mesh of phonons stands for a supercell 15 Å wide.", "The resistivity that is given without an axis is the inverse of the conductivity's mean over directions, any mean free path is a mean too, and each plasma energy a root mean square.", "Magnons and disorder of the spins are left out. They add to the resistivity and mix the two spins' currents, the more so the nearer the ordering temperature is, which isn't calculated here.", "A magnet's phonons are interpolated plainly, with no correction from the mesh for the Fermi surface, which can put λ a fifth or more off.", "These numbers are for spins that are held in order, which can itself make directions differ. If the real crystal orders only below 300 K, or not at all, then at 300 K its current isn't polarised, and any disordered moments may scatter more than the phonons do.", "It's in PBEsol since we don't run r²SCAN's linear response on magnets.", "The remaining notes are on the crystal's structure and ground state.", "r²SCAN puts the magnetic metals Cr, Fe and Co too low in energy beside many of their compounds, so one that has been made can seem unstable, most of all where that element is among its competing phases.", "r²SCAN can give a metal moments that are too large, or that the real one lacks, and can choose the wrong order."], "caution": "Some of these results are doubtful; see the notes after them.", "values": {"resistivity_300K_microohm_cm": 49, "resistivity_by_axis_300K_microohm_cm": {"a": 56, "c": 40}, "current_weighted_mean_free_path_300K_nm": 3.7, "currents_spin_polarisation_towards_the_majority_percent": 21, "largest_size_of_that_polarisation_along_any_direction_percent": 30, "carriers_by_spin": {"majority": {"plasma_energy_eV": 2.0, "states_at_fermi_level_per_eV_per_atom": 0.37, "electron_phonon_coupling_lambda": 0.29, "transport_electron_phonon_coupling": 0.29}, "minority": {"plasma_energy_eV": 2.2, "states_at_fermi_level_per_eV_per_atom": 0.46, "electron_phonon_coupling_lambda": 0.54, "transport_electron_phonon_coupling": 0.54}}}, "structure": {"cell": {"a": 4.983, "c": 8.105}, "sites": [["Hf", "4f", "1/3", "2/3", 0.0614], ["Fe", "2a", 0, 0, 0], ["Fe", "6h", 0.8323, 0.6646, 0.25]], "relaxed_in": "r²SCAN", "starting_structure": "a calculated one from the Materials Project"}, "ground_state": {"method": "r²SCAN", "program": "dft", "energy_above_hull_meV_per_atom": 12, "magnetic_order": "ferrimagnetic"}, "notes_on_the_results": {"notes": ["The values aren't for the structure given, but for the one to which it relaxes again in PBEsol, where its volume is 6.9% smaller. The moments within its atoms' spheres are 38% below the ground state's, and its net moment is 2.78 μB per formula unit, against the ground state's 3.68.", "The current is shared between the spins by Ziman's formula, as if only phonons scattered, and no collision flipped a spin. Its polarisation is then +21% in the mean over directions, and runs from +14% to +30% with the direction.", "Any mean free path isn't scaled to the converged plasma energies, and its convergence wasn't checked. With an eighth of the points on the mesh for the Fermi surface, the resistivity differs by up to 7%. For any spin that carries much of the current, the full mesh's density of states is within 3% of the converged one. The phonons' own mesh wasn't refined. At q = (0.5, 0, 0) and q = (0.5, 0, 0.5) in the reciprocal axes of the cell that is given, where a distortion would double the primitive cell, the phonons are merely interpolated, so an instability there could be missed.", "The remaining notes are on the crystal's structure and ground state.", "The crystal lies 12 meV per atom above another structure of this formula, one from the Materials Project in space group Fd-3m."]}, "run_times": {"this_property": ["PBEsol single point, 2 runs (12 atoms, spin-polarised): 14 s (75 k-points) and 81 s (700 k-points) on 4 vCPUs (Intel Xeon).", "PBEsol relaxation (12 atoms, 320 k-points, spin-polarised, 6 steps): 30 s on 16 vCPUs (Intel Xeon).", "PBEsol DFPT electron–phonon coupling with its ground state and Boltzmann resistivity (12 atoms, 144 k-points, 18-point q-mesh, 3,888-point fine k- and q-mesh, spin-polarised): 3.1 h on 60 vCPUs (Intel Xeon).", "Together these used 186 vCPU-hours."]}}